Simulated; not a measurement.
{"formula": "BiPtScO6", "space_group": "P4_2nm", "property": "band gap under pressure", "method": {"name": "r²SCAN, from cells of slightly less and more volume with the shape and atoms relaxed, at 0 K", "program": "dft", "known_error": "In our tests of r²SCAN on nine mostly stiff crystals without moments, the gap's dE/d ln V was on average 1.0 eV from the measured one and its dE/dP 7 meV per GPa, though a soft crystal's error per GPa can be many times that."}, "notes": ["The slopes leave out spin–orbit coupling, which can change them."], "caution": "The crystal's structure or ground state is in some doubt; see the notes after the results.", "values": {"gap_slope_with_pressure_meV_per_GPa": 28.8, "gap_slope_with_log_volume_eV": -5.34, "least_direct_gap_slope_with_log_volume_eV": -5.34, "hydrostatic_bulk_modulus_GPa": 185}, "structure": {"cell": {"a": 4.766, "c": 9.703}, "sites": [["Bi", "2a", 0, 0, 0], ["Pt", "2a", 0, 0, 0.3345], ["Sc", "2a", 0, 0, 0.6681], ["O", "4c", 0.1857, 0.1857, 0.4975], ["O", "4c", 0.1891, 0.1891, 0.1771], ["O", "4c", 0.2025, 0.2025, 0.8318]], "relaxed_in": "r²SCAN", "starting_structure": "a calculated one from the Alexandria database"}, "ground_state": {"method": "r²SCAN", "program": "dft", "energy_above_hull_meV_per_atom": 65, "band_gap_eV": 0.33, "band_gap_with_spin_orbit_eV": 0.41, "magnetic_order": "none"}, "notes_on_the_results": {"notes": ["With 1% less and more volume (steps of 0.01 in ln V), and the shape and atoms relaxed, the pressure changes by +1.90 and −1.81 GPa, which is a bulk modulus of 185 GPa. Each 1% of volume changes a by 0.41% and c by 0.18%.", "The r²SCAN gap changes by +54 meV when squeezed and by −53 meV when stretched, so dE/d ln V is −5.34 eV and dE/dP is 28.8 meV per GPa.", "The gap stays direct, so the least direct gap has nearly the same slope.", "The remaining notes are on the crystal's structure and ground state.", "In r²SCAN, a gap as narrow as this crystal's is often half the real one, or less."]}, "run_times": {"this_property": ["r²SCAN relaxation in a fixed cell, 5 runs (18 atoms, 192 k-points): from 7 s (1 step) to 24 s (4 steps) on 16 vCPUs, summing to 74 s.", "r²SCAN single point with band energies, 3 runs (18 atoms, 100 k-points): from 25 s (bands at 31 k-points) to 44 s (bands at 23 k-points) on 4 vCPUs (Intel Xeon), summing to 1.8 min.", "Together these used 27 vCPU-minutes."]}}